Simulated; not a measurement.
{"formula": "Ti5ZnIn2", "space_group": "I4/mmm", "property": "magnetic ordering temperature, exchange couplings and magnons", "method": {"name": "r²SCAN linear response, with a classical Monte Carlo", "program": "The DFT code and UppASD 6.0.2"}, "notes": ["The spins are turned slightly, with all the electrons free to relax, and the energy is mapped on E = −Σ J e·e over pairs of unit vectors, so a positive J favours parallel spins.", "The model leaves out anisotropy, which can hold a collinear order against a small gain.", "The Curie–Weiss temperature is much rougher than an ordering temperature, and can have the wrong sign where couplings compete.", "A coupling's neighbours are the number of such pairs that an atom of its first site has, on average.", "An element's sites are numbered as they come in the structure.", "The remaining notes are on the crystal's structure and ground state.", "r²SCAN can give a metal moments that are too large, or that the real one lacks, and can choose the wrong order."], "caution": "Some of these results are doubtful; see the notes after them.", "structure": {"cell": {"a": 4.082, "c": 17.103}, "sites": [["Ti", "2a", 0, 0, 0], ["Ti", "8g", 0, 0.5, 0.1173], ["Zn", "2b", 0, 0, 0.5], ["In", "4e", 0, 0, 0.2499]], "relaxed_in": "r²SCAN", "starting_structure": "a calculated one from the Alexandria database"}, "values": {"neel_temperature_K": null, "mean_field_temperature_K": null, "curie_weiss_temperature_K": -60, "model_keeps_the_order": false, "magnon_bandwidth_meV": null, "mean_spins_with_what_they_induce_μB": {"Ti1": 0.79, "Ti2": 0.79}, "chief_couplings": [{"pair": "Ti1–Ti2", "distance_Å": 2.86, "neighbours": 8, "spins": "opposed", "J_meV": -7.02}, {"pair": "Ti1–Ti2", "distance_Å": 4.99, "neighbours": 16, "spins": "opposed", "J_meV": 1.54}, {"pair": "Ti2–Ti2", "distance_Å": 2.89, "neighbours": 4, "spins": "parallel", "J_meV": 1.43}, {"pair": "Ti2–Ti2", "distance_Å": 4.01, "neighbours": 1, "spins": "parallel", "J_meV": -2.83}, {"pair": "Ti2–Ti2", "distance_Å": 4.08, "neighbours": 2, "spins": "parallel", "J_meV": -2.06}, {"pair": "Ti2–Ti2", "distance_Å": 4.08, "neighbours": 2, "spins": "parallel", "J_meV": -1.17}, {"pair": "Ti2–Ti2", "distance_Å": 4.94, "neighbours": 4, "spins": "parallel", "J_meV": 2.31}, {"pair": "Ti2–Ti2", "distance_Å": 5.38, "neighbours": 4, "spins": "opposed", "J_meV": 2.55}, {"pair": "Ti2–Ti2", "distance_Å": 5.72, "neighbours": 2, "spins": "parallel", "J_meV": 7.13}, {"pair": "Ti2–Ti2", "distance_Å": 5.72, "neighbours": 2, "spins": "parallel", "J_meV": -1.81}, {"pair": "Ti1–Ti1", "distance_Å": 4.08, "neighbours": 4, "spins": "parallel", "J_meV": -2.74}, {"pair": "Ti1–Ti1", "distance_Å": 5.77, "neighbours": 4, "spins": "parallel", "J_meV": -5.83}]}, "ground_state": {"method": "r²SCAN", "program": "dft", "energy_above_hull_meV_per_atom": 68, "magnetic_order": "antiferromagnetic", "kind_of_order_is_decided_in_this_method": false}, "notes_on_the_results": {"notes": ["In this calculation it is a metal.", "All of one atom's couplings add up to: Ti1 −8.49, Ti2 +21.7 meV. In such a sum each counts as positive where it favours this order. The model fades them out between 12 and 24 Å, and each sum is of the faded ones, though the chief couplings are given whole. Couplings that aren't listed change these sums markedly. In the model, parallel spins lie 16 meV per spin above this order, with the structure held.", "Cooled in UppASD, the model ends in a spiral or canted state, 14 meV per spin below this order. That gain is 63.5% of the cooled state's energy. In that state the Ti1–Ti2 pairs at 4.99 Å that are opposed in this order have a mean cosine of +0.54, and the Ti2–Ti2 pairs at 5.72 Å that are parallel in this order have a mean cosine of +0.10.", "In a classical Monte Carlo (UppASD) the cooled state orders at 106 K, against 185 K in mean field. Since that state isn't the collinear order that was calculated, neither of its temperatures is given as a value. Couplings from small turns may not hold so far from the calculated order, so they suggest only that turning some spins would lower it. Moments this small change their size as they turn, which the model leaves out, so the temperatures may be wrong by a factor of two or more.", "The response is on a k-mesh of 288 points, with a smearing of 0.1 eV.", "A metal's distant couplings converge slowly. In our test on 142 metals of up to 16 atoms, by the force theorem, a k-mesh 1.5 times as fine, with the couplings faded out by 36 Å, changed the mean-field temperature by a median 1%. It changed those stiffnesses and magnon speeds that we would give as values by a median 3%, and one in ten by over 14%, and it reversed the order's stability against small turns in 9 of the metals.", "The remaining notes are on the crystal's structure and ground state.", "The magnetic order is undecided, since the lowest states are too close to rank with confidence."]}, "run_times": {"this_property": ["r²SCAN single point (16 atoms, 50 k-points, spin-polarised, light settings): 20 s on 4 vCPUs (AMD EPYC).", "r²SCAN single point with exchange couplings (16 atoms, 288 k-points, spin-polarised): 47 min on 16 vCPUs (Intel Xeon).", "UppASD, classical Heisenberg Monte Carlo temperature scan with the model's ground state (10 spins and 10,102 couplings per cell, supercells of some thousands of spins): 27 min on 4 vCPUs (AMD EPYC).", "Together these used 14 vCPU-hours."]}}